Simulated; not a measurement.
{"material": "amorphous SiO₂/largely crystalline HfO₂ with an oxide layer of 75% La and 25% Sn", "family": "dipole layers between amorphous silica and largely crystalline hafnia", "design": {"dopant": "Sn", "codopant": "La", "share": 75}, "added_cations_1e14_per_cm2": {"La": 5.44, "Sn": 1.81}, "method": "Learned potentials made this structure. NEP89 quenched the two films, and PET-MAD relaxed them, and then, with every mass set to 25 u, melted the middle of the stack at 5000 K, held it at 3200 K for 4.5 ps, cooled it to 1400 K in 9 ps and then to 100 K, and relaxed it. r²SCAN at 500 eV (PAW, Γ point, dipole correction) then relaxed it for up to 12 steps, towards 0.12 eV/Å. Atoms tagged 0 stayed where the potentials put them, and those tagged 2 moved as one body. The undoped stacks' and crystalline oxides' values were calculated beforehand in the DFT code, with the same PAW files. A threshold shift is the vacuum step of a blank, which is the same stack with a layer of HfO₂, less this stack's.", "check_against_measurements": "This method missed its check: for six elements, differences between mean shifts were 0.32 V off, where 0.25 was allowed and predicting no change gives 0.44. That supports a large change's direction, and not its size. The other quantities are unchecked. No measured shift was compared for Sn.", "limits": "There is no silicon channel, gate metal or fixed charge, and the layer was put at the interface by hand. The potentials have no explicit long-range electrostatics. PET-MAD's energies favour large dipoles more than r²SCAN's do, so it probably exaggerates differences between layers. The slab's free faces can set its gap. The melt's height is fixed by an assumed volume for each oxide, which the added thickness mostly repeats.", "note": "This is one small glass. Its step scatters from glass to glass by 0.6 to 1.2 V, depending on the layer, so only the mean of many is a prediction. A state's shares are as the DFT code divides it among the atoms, and another division would give other shares.", "zero_of_the_shifts": "The blank only adds HfO₂ to HfO₂, which should shift nothing, yet its vacuum step lies 0.26 ± 0.05 V from that of the stack with no layer, for an unknown cause. So the zero of these shifts is unsure by about that much, and those from the blank were mostly more negative than the measured ones.", "threshold_shift_of_all_cells_V": {"mean": -0.511, "standard_error": 0.065, "cells": 123, "mean_from_the_stack_with_no_layer": -0.237}, "r2SCAN": {"vacuum_step_hafnia_less_silica_eV": -1.062, "slab_gap_eV": 3.761, "highest_filled_state_shares": {"O": 0.93, "Si": 0.0, "Hf": 0.03, "Sn": 0.0, "La": 0.03}, "lowest_empty_state_shares": {"O": 0.55, "Si": 0.0, "Hf": 0.11, "Sn": 0.28, "La": 0.05}, "threshold_shift_V": -0.767, "largest_force_left_eV_per_angstrom": 0.069, "dopants": {"La": {"effective_coordination_number": 4.67, "oxygen_bond_angstrom": 2.392, "share_of_its_oxygens_on_Si": 0.25, "share_of_its_oxygens_on_Hf": 0.67}, "Sn": {"effective_coordination_number": 4.47, "oxygen_bond_angstrom": 2.008, "share_of_its_oxygens_on_Si": 0.11, "share_of_its_oxygens_on_Hf": 0.67}}, "Si_O_Si_bridges": 45, "oxygens_on_one_Si": 6, "O_O_bonds": 0}, "structure_from_the_learned_potentials": {"cell_angstrom": [10.5, 10.5, 29.0], "elements": "O O Si O O Si O O O O Si Si O Si O O Si Si Si O Si O O O Si Si O O O O Si Si O O O O Si O O O O O Si O Si Si O Si O O O O Si O O O O O O O O Si O Si Si Si O O Si O O O O O Hf O O O O O O Hf Hf Hf Hf O Hf Hf O O O O O O O Hf O Hf O O O O O O Hf O Hf Hf O O Hf O Hf O O O O O Hf Hf Hf O O Hf O O O Hf O O O Hf Hf O O Hf O O O O Hf Hf O O O O Sn O La O O O La O O La O La Sn O O O La O La", "tags": "100111001101111001110010100101000110100000010100001100010110011111110101211221212111122111112222212112211222112221221111111122221112212212112222111111111111111111111", "positions_angstrom": [[10.465, 5.635, 10.987], [4.109, 6.675, 7.195], [1.584, 4.051, 7.719], [0.804, 2.973, 11.621], [7.788, 5.806, 10.427], [1.519, 5.513, 10.493], [2.352, 7.379, 5.442], [8.678, 5.124, 7.336], [2.289, 1.397, 9.625], [8.882, 3.258, 9.405], [1.629, 8.667, 6.163], [8.945, 5.488, 11.582], [10.106, 4.191, 14.337], [1.913, 8.438, 9.336], [6.867, 9.542, 12.189], [1.655, 8.47, 7.789], [7.398, 9.168, 8.252], [3.002, 8.693, 13.054], [7.974, 10.178, 11.25], [1.071, 0.565, 11.83], [3.836, 0.393, 6.02], [2.869, 3.189, 7.251], [4.553, 5.285, 13.64], [0.127, 3.354, 7.554], [4.002, 5.861, 12.234], [7.943, 5.652, 5.972], [7.91, 9.407, 5.152], [0.632, 9.13, 10.045], [6.96, 10.434, 7.331], [2.036, 6.94, 9.889], [5.672, 6.67, 7.615], [6.789, 10.482, 5.711], [5.194, 10.15, 5.47], [3.212, 9.381, 9.546], [3.784, 10.056, 12.648], [5.534, 3.272, 6.377], [0.472, 9.606, 11.561], [0.074, 8.82, 5.675], [6.182, 8.06, 8.311], [6.534, 6.389, 6.284], [7.602, 4.289, 5.099], [2.514, 9.981, 5.768], [3.943, 3.288, 6.021], [4.75, 0.707, 10.353], [9.007, 8.393, 5.877], [4.455, 0.935, 11.992], [3.984, 0.674, 7.626], [2.973, 6.073, 6.189], [8.116, 2.613, 7.002], [3.692, 1.853, 5.267], [8.573, 3.858, 11.929], [1.715, 4.402, 9.325], [9.042, 3.619, 7.85], [3.614, 4.779, 5.367], [7.008, 1.477, 5.066], [5.218, 5.661, 11.144], [8.846, 6.849, 5.325], [2.583, 5.257, 11.711], [6.508, 3.498, 10.42], [8.65, 8.45, 7.476], [5.913, 5.393, 8.583], [3.595, 0.441, 9.219], [8.071, 1.329, 11.115], [8.008, 2.881, 10.707], [1.866, 1.836, 11.156], [6.342, 5.11, 10.121], [9.402, 9.618, 11.907], [3.249, 2.047, 11.946], [7.038, 2.917, 5.836], [7.845, 9.641, 9.713], [1.665, 5.462, 6.941], [5.61, 1.609, 12.85], [0.509, 6.075, 23.927], [9.208, 1.419, 14.14], [3.385, 4.342, 19.716], [8.149, 7.816, 21.919], [5.429, 0.821, 22.114], [1.086, 7.827, 16.86], [8.194, 2.564, 23.873], [1.093, 8.035, 19.312], [0.504, 2.575, 23.932], [7.98, 8.02, 19.769], [2.995, 7.648, 19.758], [0.617, 6.212, 17.984], [7.555, 6.78, 16.692], [0.502, 9.578, 23.934], [6.902, 4.316, 23.5], [0.089, 9.346, 18.126], [9.309, 9.609, 20.231], [6.761, 9.806, 19.601], [7.013, 2.566, 19.178], [8.98, 6.145, 20.232], [8.149, 4.314, 21.915], [8.194, 9.561, 23.879], [5.428, 4.321, 22.11], [1.651, 7.826, 23.505], [0.179, 0.823, 22.116], [0.169, 2.245, 18.584], [2.899, 7.832, 21.918], [4.173, 2.521, 20.335], [9.175, 0.718, 18.2], [8.149, 0.813, 21.92], [5.428, 7.824, 22.112], [2.047, 2.854, 18.917], [3.117, 0.92, 19.6], [0.177, 7.826, 22.118], [4.313, 2.571, 22.4], [6.9, 7.816, 23.503], [10.233, 9.888, 16.172], [9.415, 2.512, 20.257], [1.649, 0.826, 23.508], [8.198, 6.06, 23.874], [9.565, 2.57, 22.402], [4.465, 4.274, 18.045], [5.752, 2.569, 23.927], [2.945, 9.577, 23.878], [5.784, 7.422, 15.821], [3.972, 0.926, 17.849], [8.38, 4.311, 19.693], [8.769, 0.801, 16.018], [9.262, 4.151, 16.078], [7.806, 2.674, 16.372], [9.121, 7.926, 18.116], [7.958, 0.808, 19.826], [2.9, 4.324, 21.914], [2.95, 6.076, 23.869], [2.947, 2.579, 23.876], [9.567, 6.07, 22.401], [3.735, 7.813, 17.938], [7.071, 10.419, 16.252], [4.27, 6.098, 20.334], [9.563, 9.573, 22.405], [6.898, 0.816, 23.505], [3.828, 9.566, 20.164], [5.756, 6.069, 23.924], [4.317, 6.072, 22.396], [9.62, 6.064, 16.482], [0.179, 4.32, 22.116], [1.226, 0.434, 18.902], [2.829, 8.291, 14.595], [1.654, 4.323, 23.503], [4.312, 9.573, 22.403], [5.752, 9.569, 23.931], [2.9, 0.83, 21.921], [1.92, 5.692, 19.451], [5.106, 3.023, 15.81], [0.256, 2.505, 13.539], [8.274, 7.978, 15.19], [6.286, 3.46, 13.942], [7.415, 5.079, 15.453], [8.655, 6.462, 12.807], [7.368, 4.949, 18.076], [10.482, 7.888, 14.871], [1.902, 2.16, 14.51], [6.639, 7.505, 18.404], [5.437, 9.473, 17.552], [10.489, 2.426, 16.628], [3.588, 6.592, 16.036], [6.19, 3.39, 17.457], [1.382, 8.652, 12.55], [9.955, 4.26, 18.403], [1.811, 5.142, 16.752], [2.788, 2.773, 16.382], [3.884, 7.499, 12.345], [6.762, 7.718, 13.535]]}, "structure_after_r2SCAN": {"cell_angstrom": [10.5, 10.5, 29.0], "elements": "O O Si O O Si O O O O Si Si O Si O O Si Si Si O Si O O O Si Si O O O O Si Si O O O O Si O O O O O Si O Si Si O Si O O O O Si O O O O O O O O Si O Si Si Si O O Si O O O O O Hf O O O O O O Hf Hf Hf Hf O Hf Hf O O O O O O O Hf O Hf O O O O O O Hf O Hf Hf O O Hf O Hf O O O O O Hf Hf Hf O O Hf O O O Hf O O O Hf Hf O O Hf O O O O Hf Hf O O O O Sn O La O O O La O O La O La Sn O O O La O La", "tags": "100111001101111001110010100101000110100000010100001100010110011111110101211221212111122111112222212112211222112221221111111122221112212212112222111111111111111111111", "positions_angstrom": [[10.449, 5.707, 10.888], [4.109, 6.675, 7.195], [1.584, 4.051, 7.719], [0.775, 3.111, 11.469], [7.755, 5.895, 10.429], [1.51, 5.561, 10.456], [2.352, 7.379, 5.442], [8.678, 5.124, 7.336], [2.255, 1.476, 9.539], [8.854, 3.32, 9.403], [1.629, 8.667, 6.163], [8.96, 5.602, 11.54], [10.146, 4.509, 14.17], [1.863, 8.496, 9.34], [6.787, 9.639, 12.115], [1.655, 8.47, 7.789], [7.398, 9.168, 8.252], [2.956, 8.824, 12.944], [7.927, 10.261, 11.22], [0.994, 0.69, 11.705], [3.836, 0.393, 6.02], [2.869, 3.189, 7.251], [4.532, 5.508, 13.579], [0.127, 3.354, 7.554], [3.956, 6.005, 12.163], [7.943, 5.652, 5.972], [7.91, 9.407, 5.152], [0.543, 9.188, 9.974], [6.96, 10.434, 7.331], [2.02, 7.001, 9.884], [5.672, 6.67, 7.615], [6.789, 10.482, 5.711], [5.194, 10.15, 5.47], [3.14, 9.457, 9.581], [3.725, 10.196, 12.585], [5.534, 3.272, 6.377], [0.407, 9.728, 11.472], [0.074, 8.82, 5.675], [6.182, 8.06, 8.311], [6.534, 6.389, 6.284], [7.602, 4.289, 5.099], [2.514, 9.981, 5.768], [3.943, 3.288, 6.021], [4.728, 0.791, 10.294], [9.007, 8.393, 5.877], [4.415, 1.049, 11.914], [3.984, 0.674, 7.626], [2.973, 6.073, 6.189], [8.116, 2.613, 7.002], [3.692, 1.853, 5.267], [8.606, 3.966, 11.902], [1.75, 4.444, 9.306], [9.042, 3.619, 7.85], [3.614, 4.779, 5.367], [7.008, 1.477, 5.066], [5.182, 5.778, 11.095], [8.846, 6.849, 5.325], [2.548, 5.332, 11.706], [6.494, 3.584, 10.49], [8.65, 8.45, 7.476], [5.913, 5.393, 8.583], [3.553, 0.497, 9.2], [8.038, 1.407, 11.076], [8.0, 2.962, 10.713], [1.824, 1.945, 11.059], [6.324, 5.177, 10.127], [9.358, 9.728, 11.899], [3.21, 2.16, 11.84], [7.038, 2.917, 5.836], [7.854, 9.678, 9.695], [1.665, 5.462, 6.941], [5.573, 1.713, 12.765], [0.403, 6.362, 23.657], [9.004, 1.811, 13.934], [3.251, 4.628, 19.457], [8.043, 8.104, 21.649], [5.323, 1.108, 21.844], [0.944, 8.074, 16.61], [8.088, 2.852, 23.603], [0.973, 8.312, 19.043], [0.398, 2.863, 23.662], [7.879, 8.316, 19.514], [2.868, 7.926, 19.508], [0.501, 6.475, 17.774], [7.462, 7.05, 16.5], [0.396, 9.865, 23.664], [6.795, 4.603, 23.23], [-0.001, 9.606, 17.809], [9.203, 9.907, 19.98], [6.659, 10.083, 19.336], [6.901, 2.83, 18.952], [8.91, 6.426, 19.942], [8.043, 4.601, 21.645], [8.087, 9.849, 23.609], [5.322, 4.608, 21.84], [1.545, 8.114, 23.235], [0.073, 1.11, 21.846], [0.053, 2.5, 18.326], [2.793, 8.12, 21.648], [4.06, 2.815, 20.068], [9.077, 0.984, 17.934], [8.043, 1.1, 21.65], [5.322, 8.111, 21.842], [1.928, 3.116, 18.672], [2.998, 1.207, 19.346], [0.07, 8.113, 21.848], [4.207, 2.859, 22.13], [6.794, 8.104, 23.233], [10.1, 10.149, 15.864], [9.31, 2.791, 19.993], [1.543, 1.113, 23.238], [8.092, 6.348, 23.604], [9.458, 2.858, 22.132], [4.332, 4.578, 17.766], [5.646, 2.856, 23.657], [2.839, 9.865, 23.608], [5.704, 7.662, 15.625], [3.885, 1.214, 17.618], [8.279, 4.595, 19.434], [8.644, 1.061, 15.802], [9.176, 4.422, 15.858], [7.683, 2.963, 16.152], [8.978, 8.245, 17.842], [7.86, 1.07, 19.57], [2.794, 4.611, 21.644], [2.844, 6.363, 23.599], [2.841, 2.866, 23.606], [9.46, 6.357, 22.131], [3.603, 8.049, 17.695], [6.949, 10.715, 16.085], [4.158, 6.372, 20.064], [9.456, 9.86, 22.135], [6.792, 1.103, 23.235], [3.714, 9.849, 19.891], [5.65, 6.357, 23.654], [4.211, 6.36, 22.126], [9.503, 6.326, 16.281], [0.072, 4.608, 21.846], [1.139, 0.7, 18.571], [2.787, 8.417, 14.472], [1.548, 4.611, 23.233], [4.206, 9.86, 22.133], [5.645, 9.856, 23.661], [2.793, 1.117, 21.651], [1.779, 5.976, 19.273], [4.988, 3.234, 15.619], [0.139, 2.776, 13.37], [8.159, 8.224, 14.965], [6.291, 3.56, 13.823], [7.354, 5.365, 15.184], [8.736, 6.638, 12.719], [7.224, 5.208, 17.841], [10.351, 8.052, 14.602], [1.773, 2.302, 14.294], [6.523, 7.744, 18.207], [5.293, 9.711, 17.321], [10.378, 2.68, 16.376], [3.549, 6.697, 15.866], [6.052, 3.626, 17.267], [1.342, 8.782, 12.441], [9.828, 4.513, 18.128], [1.689, 5.366, 16.579], [2.673, 2.967, 16.154], [3.816, 7.642, 12.193], [6.658, 7.741, 13.366]]}, "run_times": ["melt and quench of 2 cells with the learned potential PET-MAD, 64 runs (165 atoms): 2,073 to 5,273 s each on 4 vCPUs (AMD EPYC, Intel Xeon).", "r²SCAN relaxation, 128 runs (165 atoms): 131 to 2,076 s each on 16 vCPUs (AMD EPYC, Intel Xeon).", "HSE06 single point, 4 runs (165 atoms): 405 to 463 s each on 16 vCPUs (AMD EPYC)."]}